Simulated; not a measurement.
{"formula": "VWO4", "space_group": "I4_1md", "property": "piezoelectric response", "method": {"name": "r²SCAN+U (U = 1 eV on V and 3 eV on W), from the Berry phases and stresses of strained cells, the Born charges and the vibrations at Γ, at 0 K", "program": "dft", "known_error": "In our tests of r²SCAN on three crystals like wurtzite, d₃₃ was 2 to 20% from the measured one, and a soft crystal's coefficients, or those whose electrons' and atoms' parts largely cancel, can be much further off; none of those tests was on a magnet."}, "notes": ["The values leave out spin–orbit coupling.", "The remaining notes are on the crystal's structure and ground state.", "The gap in r²SCAN+U may be too narrow, but a U on Mo or W can also open a gap in a crystal that is really a metal.", "The magnetic orders were compared without spin–orbit coupling, which is strong on W, and can change which is lowest.", "r²SCAN+U can choose the wrong magnetic order, or give one to a crystal that really has none."], "caution": "The crystal's structure or ground state is in some doubt; see the notes after the results.", "values": {"largest_longitudinal_e_C_per_m2": null, "largest_longitudinal_d_pC_per_N": null, "largest_shear_d_pC_per_N": null, "size_of_hydrostatic_d_pC_per_N": null, "largest_longitudinal_g_mV_m_per_N": null, "largest_thickness_coupling_k2_percent": null, "largest_shear_thickness_coupling_k2_percent": null, "largest_clamped_film_e31f_C_per_m2": null, "largest_harvesting_figure_GPa": null, "e_C_per_m2": null, "d_pC_per_N": null}, "structure": {"cell": {"a": 6.457, "c": 6.288}, "sites": [["V", "4a", 0, 0, 0], ["W", "4a", 0, 0, 0.4857], ["O", "8b", 0, 0.2037, 0.7487], ["O", "8b", 0, 0.194, 0.2487]], "relaxed_in": "r²SCAN+U (U = 1 eV on V and 3 eV on W)", "starting_structure": "a calculated one from the Alexandria database"}, "ground_state": {"method": "r²SCAN+U", "program": "dft", "energy_above_hull_meV_per_atom": 22, "magnetic_order": "ferromagnetic"}, "notes_on_the_results": {"notes": ["No reliable coefficients were found. A vibration at Γ is imaginary, at 103i cm⁻¹, so in r²SCAN+U the crystal would distort, unless zero-point motion or heat holds it. The response to a strain is given only at a minimum. That vibration's kinetic energy is 74% O, 14% W and 12% V. Moving the atoms along the vibration at 103i cm⁻¹ would lower the space group to Cc or Cm, or further, depending on how its components are combined.", "The remaining notes are on the crystal's structure and ground state.", "The crystal lies 22 meV per atom above another structure of this formula, one built by analogy with a form of CrWO₄, in space group Cmmm.", "The gap depends on the magnetic order: on the k-points of the final runs in r²SCAN+U, an order with opposed spins at +3.9 meV per V or W atom has a gap about 0.5 eV wider than the given order's."]}, "run_times": {"this_property": ["r²SCAN+U finite-difference Γ-point phonons with their ground state (12 atoms, 256 k-points, spin-polarised): 5.0 min on 16 vCPUs (AMD EPYC).", "r²SCAN+U single point with Berry-phase polarisation (12 atoms, 7×7×7 k-mesh, spin-polarised): 25 s on 4 vCPUs (AMD EPYC).", "r²SCAN+U single point with Berry-phase polarisation, 14 runs (12 atoms, 7×7×7 k-mesh, spin-polarised): 10 s to 1.8 min each on 16 vCPUs, summing to 8.3 min.", "HSE06 single point (12 atoms, 4×4×4 k-mesh, spin-polarised): 67 s on 16 vCPUs (AMD EPYC).", "HSE06 DFPT permittivity and Born charges with their ground state (12 atoms, 4×4×4 k-mesh, 4×4×4 k-mesh for the field's response in a reduced basis, 8×8×8 k-mesh for the sum of the electric susceptibility, 3×3×3 k-mesh for the exact exchange in that response, spin-polarised): 18 min on 32 vCPUs (AMD EPYC).", "Together these used 13 vCPU-hours."]}}